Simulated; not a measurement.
{"formula": "Sr2LaZn", "space_group": "P4mm", "property": "orbital make-up of the electronic states", "method": {"name": "r²SCAN, with Löwdin's projections of the states", "program": "our DFT code", "known_error": "In our tests on 61 crystals, our DFT code and VASP agreed within 0.05 eV on a centre and 1 point on a share nine times in ten, but another choice of orbitals often changes a share by 10 to 60% of itself, and typically moves a centre by 0.1 eV, or by 0.3 for an early metal's d and 0.7 for a metal's p."}, "notes": ["Our DFT code projects the states on free atoms' orbitals, made orthogonal by Löwdin's method, and our own script averages over energy, so counts and shares are approximate.", "The remaining notes are on the crystal's structure and ground state.", "r²SCAN can give a metal moments that are too large, or that the real one lacks, and can choose the wrong order."], "values": {"filled_shells": null, "shares_at_the_fermi_level_percent": null}, "structure": {"cell": {"a": 3.923, "c": 10.222}, "sites": [["Sr", "1a", 0, 0, 0], ["Sr", "1b", 0.5, 0.5, 0.3426], ["La", "1a", 0, 0, 0.6497], ["Zn", "1b", 0.5, 0.5, 0.8015]], "relaxed_in": "r²SCAN", "starting_structure": "a calculated one from the Alexandria database"}, "ground_state": {"method": "r²SCAN", "program": "our DFT code", "energy_above_hull_meV_per_atom": 57, "magnetic_order": "ferromagnetic"}, "notes_on_the_results": {"notes": ["A run for this analysis departs from the ground state's: a moment differs by 0.86 μB. So one of the two isn't converged, or they are in different states. For that reason its figures, which follow, don't count as the crystal's values. Filled states per atom, of the shells that this analysis covers, with their centre, and in brackets their mean energies around the 10% and the 90% mark: La 5d, 2.8 electrons at −1.07 eV (−3.43 to −0.19); La 4f, 0.1 electrons at −0.81 eV (−3.61 to −0.12); Zn 3d, 10.0 electrons at −7.14 eV (−7.18 to −7.08). Energies are from the Fermi level, and states are counted down to −12 eV, or −17 for La 5d and Zn 3d. A shell may have gaps between its marks, and a little weight in a distant band can pull either one far out. The d shell of La is wide enough to take in part of its neighbours' states, so its count can be too high. The f shell of La is empty in the free atom, so what is counted in it is mixed in from other states, and depends much on the projection.", "A run for this analysis departs from the ground state's: a moment differs by 0.86 μB. So one of the two isn't converged, or they are in different states. For that reason its figures, which follow, don't count as the crystal's values. States at the Fermi level, per eV and per atom of each element: Sr 4d 0.330, La 5d 0.643, La 4f 0.052 and Zn 3d 0.006. So the states there are 39% Sr 4d, 38% La 5d, 3% La 4f and 19% in other orbitals. The d shells of Sr and La are wide enough to take in part of their neighbours' states, so their shares can be too high. The f shell of La is empty in the free atom, so its share depends much on the projection. All the states, of both spins, per eV and atom: 0.419 at the Fermi level. Below it they average 0.994 over 0.3 eV and 0.899 over 1.5 eV, and above it 1.059 and 1.280. Averaged over about 0.1 eV, the curve that gives those means has 0.826 at its own Fermi level, so the figures at the Fermi level depend much on how the states are smeared and sampled. Within 1.5 eV of the Fermi level, and averaged over about 0.1 eV, that density is highest (3.02) at the upper end of that range. It is lowest (0.23) at −0.80 eV."]}, "run_times": {"this_property": ["Our DFT code, r²SCAN single point with density of states, 8 runs (4 atoms, 2,023-point k-mesh for the density of states, spin-polarised): from 31 s (324 k-points) to 94 s (1,176 k-points) on 16 vCPUs, summing to 8.4 min.", "Of these, the runs added for the analysis of the shells (methods run: r²SCAN) used 69 vCPU-minutes.", "Of these, the runs added for the analysis of the Fermi level (methods run: r²SCAN) used 65 vCPU-minutes.", "A calculation may also rest on runs that weren't added for it."]}}